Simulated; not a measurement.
{"formula": "Ir6GaAl5", "space_group": "Cmmm", "property": "optical response and colour of a metal", "method": {"name": "r²SCAN", "program": "dft", "known_error": "In our tests on 21 metals, its reflectance near 633 nm missed the measured one by 4 percentage points in the median, but by 19 to 28 in copper, TiN and AuAl₂, and in an earlier test by 38 in VN."}, "notes": ["The spectrum is that of independent particles, without local fields or spin–orbit coupling. The free electrons' damping isn't calculated, but taken as 0.1 eV. The transitions between bands are smeared by 0.1 eV, and their lifetimes, which would smooth peaks and dips, are left out.", "A reflectance is a flat surface's at normal incidence, and the colour is that of its mirror reflection in daylight. They and ε are means over polarisations. The film is free-standing and has that mean ε, and the sunlight is AM1.5G. The sphere is far smaller than the wavelength, and a value for a range is a mean over photon energy.", "The lowest plasmon is taken as the first energy at which ε₁ rises through zero with an ε₂ under 2, or under 5 if that zero is sharp. The strongest peak of energy loss can lie far higher. Over 8 eV ε₁ often grazes zero, so the plasmon can be many eV wide, and another zero could have counted. Its energy hasn't been tested against measurement."], "structure": {"cell": {"a": 4.24, "b": 12.721, "c": 5.996}, "sites": [["Ir", "4k", 0, 0, 0.251], ["Ir", "8n", 0, 0.333, 0.2506], ["Ga", "2b", 0.5, 0, 0], ["Al", "2c", 0.5, 0, 0.5], ["Al", "4i", 0, 0.1675, 0], ["Al", "4j", 0, 0.1669, 0.5]], "relaxed_in": "r²SCAN", "starting_structure": "a calculated one from the Alexandria database"}, "values": {"unscreened_plasma_energy_of_free_electrons_eV": 4.4, "polarisation_of_plasmon_and_onset": "none, as they are those of the mean ε", "lowest_plasmon_eV": 20.02, "interband_onset_eV": null, "reflectance_percent": {"450 nm": 41, "550 nm": 43, "633 nm": 47, "650 nm": 48}, "permittivity_at_633_nm": {"ε1": 2.0, "ε2": 15}, "interband_ε2": {"0.5 eV": 17, "0.75 eV": 28, "1 eV": 28, "1.25 eV": 24, "1.5 eV": 20, "2 eV": 14, "3 eV": 12, "5 eV": 8.1}, "colour_CIELAB": {"L*": 72, "a*": 2, "b*": 3, "C*": 4}, "sunlight_absorbed_by_an_opaque_piece_percent": 49, "daylight_through_a_10_nm_film_percent": 33, "width_of_hyperbolic_range_eV": 0.0, "absorption_of_a_small_sphere_in_water_um2_per_um3": {"400 to 700 nm": 15, "700 to 1350 nm": 6.3}, "mean_interband_ε2_from_800_to_2500_nm": 24}, "ground_state": {"method": "r²SCAN", "program": "dft", "energy_above_hull_meV_per_atom": 5, "magnetic_order": "none"}, "notes_on_the_results": {"notes": ["The DFT code found the electrons' ground state again for the spectrum, with its own PAW datasets, at the structure that an earlier build had relaxed. The spectrum's ε₁ includes, at each photon energy, the part from the empty bands above those that are summed, and from the atoms' cores where their datasets allow that.", "The mean ε₁ first rises through zero at 0.89 eV, but with an ε₂ of 31 that is too damped to count as a plasmon. The lowest zero that is sharp, or has little loss, is the plasmon at 20.02 eV.", "Up to 8 eV, the mean ε₂ of the transitions between bands has local peaks of 29 at 0.9 eV and 11 at 7.5 eV. It is already over 1 at 0.3 eV, the lowest energy that is looked at, so no onset is given. A clear window, in which it stays under 1 just above the plasmon, is looked for only where the plasmon lies under 5 eV.", "The absorption of a small sphere of it in water has no strong, clear peak between 0.5 and 5 eV, but rises to 54 μm² per μm³ by 5 eV. The sphere's plasmon needs ε₁ near −3.5 and a small ε₂.", "From 0.79 eV to 1.24 eV, ε₁ is negative for one polarisation and positive for another. But to count as hyperbolic it has to be larger in size than ε₂ in both, and no such range is 0.05 eV wide. Within that stretch it comes nearest at 0.84 eV, where ε is −1.3 + 32i along a, −1.2 + 32i along b and 1.2 + 31i along c.", "ε₁ only grazes zero at the plasmon of 20.02 eV, so a small change in ε₁ would remove that crossing. At energies just above the plasmon it stays under 0.01, and it turns negative again at 20.36 eV. Its widest positive stretch after that is from 23.72 eV to the spectrum's end, at 24.00 eV.", "The remaining notes are on the crystal's structure and ground state.", "The crystal's relaxation began in space group P2/m with 12 atoms in the primitive cell, and ended within 0.03 Å of the higher symmetry of space group Cmmm."]}, "run_times": {"this_property": ["r²SCAN single point with independent-particle optics (12 atoms, 350 k-points, 83 empty bands, k·p interpolation between 175 of the k-points): 2.5 min on 16 vCPUs (Intel Xeon)."]}}